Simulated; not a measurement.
{"material": "amorphous SiO₂/largely crystalline HfO₂ with an oxide layer of 50% Al and 50% Tc", "family": "dipole layers between amorphous silica and largely crystalline hafnia", "design": {"dopant": "Tc", "codopant": "Al", "share": 50}, "added_cations_1e14_per_cm2": {"Al": 3.63, "Tc": 3.63}, "method": "Learned potentials made this structure. NEP89 quenched the two films, and PET-MAD relaxed them, and then, with every mass set to 25 u, melted the middle of the stack at 5000 K, held it at 3200 K for 4.5 ps, cooled it to 1400 K in 9 ps and then to 100 K, and relaxed it. r²SCAN at 500 eV (PAW, Γ point, dipole correction) then relaxed it for up to 12 steps, towards 0.12 eV/Å. Atoms tagged 0 stayed where the potentials put them, and those tagged 2 moved as one body. The undoped stacks' and crystalline oxides' values were calculated beforehand in the DFT code, with the same PAW files. A threshold shift is the vacuum step of a blank, which is the same stack with a layer of HfO₂, less this stack's. In trials with Tc alone, no chain of bonds joined the silica to the hafnia in 8 of 11 cells. The shift of such a cell is that of two separate faces with the oxide between them, and not of a bonded gate stack.", "check_against_measurements": "This method missed its check: for six elements, differences between mean shifts were 0.32 V off, where 0.25 was allowed and predicting no change gives 0.44. That supports a large change's direction, and not its size. The other quantities are unchecked. Measured with Al alone, in other stacks: +40 mV for each 10¹⁴/cm² (Suarez-Segovia et al., IEEE Electron Device Letters), and +0.12 V for 0.56 nm of its oxide (Zheng et al., IEEE Transactions on Electron Devices, 2022). No measured shift was compared for Tc.", "limits": "There is no silicon channel, gate metal or fixed charge, and the layer was put at the interface by hand. The potentials have no explicit long-range electrostatics. PET-MAD's energies favour large dipoles more than r²SCAN's do, so it probably exaggerates differences between layers. The slab's free faces can set its gap. The melt's height is fixed by an assumed volume for each oxide, which the added thickness mostly repeats.", "note": "This is one small glass. Its step scatters from glass to glass by 0.6 to 1.2 V, depending on the layer, so only the mean of many is a prediction. A state's shares are as the DFT code divides it among the atoms, and another division would give other shares.", "zero_of_the_shifts": "The blank only adds HfO₂ to HfO₂, which should shift nothing, yet its vacuum step lies 0.26 ± 0.05 V from that of the stack with no layer, for an unknown cause. So the zero of these shifts is unsure by about that much, and those from the blank were mostly more negative than the measured ones.", "r2SCAN": {"vacuum_step_hafnia_less_silica_eV": -0.04, "slab_gap_eV": 1.078, "highest_filled_state_shares": {"O": 0.95, "Si": 0.0, "Hf": 0.05, "Al": 0.0, "Tc": 0.0}, "lowest_empty_state_shares": {"O": 0.5, "Si": 0.01, "Hf": 0.0, "Al": 0.0, "Tc": 0.49}, "threshold_shift_V": -1.751, "largest_force_left_eV_per_angstrom": 0.093, "dopants": {"Al": {"effective_coordination_number": 4.17, "oxygen_bond_angstrom": 1.789, "share_of_its_oxygens_on_Si": 0.06, "share_of_its_oxygens_on_Hf": 0.69}, "Tc": {"effective_coordination_number": 3.95, "oxygen_bond_angstrom": 1.723, "share_of_its_oxygens_on_Si": 0.06, "share_of_its_oxygens_on_Hf": 0.35}}, "Si_O_Si_bridges": 47, "oxygens_on_one_Si": 2, "O_O_bonds": 0}, "structure_from_the_learned_potentials": {"cell_angstrom": [10.5, 10.5, 31.0], "elements": "O O Si O Si O Si O O O O Si O Si O O Si O O O O O O Si O O O O Si O O O Si Si Si O O Si O O Si O Si O O Si Si O O Si O Si Si O Si Si O O O O O O O O O O O Si O O Si Si Hf O O Hf O Hf Hf O O O O O O Hf O Hf O O O O O Hf Hf O Hf Hf O O Hf Hf O O Hf Hf Hf O O Hf O Hf O O O O O O Hf Hf O O O Hf O Hf O O O O O O O O O O O O Hf O O O Hf Hf Al O O O O O Al O O O O O O O Al Tc O Al O Tc O Tc O O O O O Tc", "tags": "1110001100010010101011111100111101111010010011000101000010111001101101012222221122122222112122221221112112112121112222121212112111211111211211211111111111111111111111111111", "positions_angstrom": [[5.847, 1.747, 9.74], [3.275, 5.903, 10.074], [0.543, 6.352, 11.189], [10.055, 2.446, 9.247], [4.059, 4.326, 6.297], [10.076, 6.903, 8.089], [3.388, 6.398, 11.623], [0.736, 0.986, 15.285], [9.13, 8.247, 6.21], [6.52, 6.773, 8.052], [8.006, 0.011, 6.142], [4.477, 8.956, 10.759], [5.602, 4.932, 6.231], [1.937, 6.441, 5.989], [1.078, 7.408, 10.049], [5.473, 0.71, 6.88], [6.139, 5.759, 12.983], [7.048, 4.171, 8.284], [7.182, 6.702, 12.161], [9.766, 10.467, 7.995], [8.793, 0.422, 10.424], [5.513, 7.959, 10.071], [3.526, 9.616, 9.621], [2.838, 0.582, 9.6], [4.888, 3.996, 9.852], [9.792, 7.082, 11.922], [3.003, 5.303, 5.451], [2.064, 6.485, 7.614], [8.728, 0.26, 12.022], [0.771, 0.131, 17.851], [2.06, 3.58, 9.628], [4.657, 5.61, 12.26], [3.913, 1.186, 6.724], [8.314, 7.728, 11.651], [6.341, 3.334, 9.537], [5.271, 10.205, 11.448], [1.851, 6.125, 12.168], [9.46, 9.825, 6.505], [7.377, 3.466, 10.792], [7.665, 1.368, 8.337], [1.809, 9.397, 6.247], [8.11, 7.848, 10.032], [6.841, 5.403, 7.229], [6.835, 9.361, 8.256], [8.182, 9.243, 12.308], [0.542, 3.402, 10.204], [6.793, 7.977, 9.111], [0.389, 10.054, 5.721], [3.007, 0.001, 6.014], [5.071, 1.288, 11.091], [3.948, 2.685, 6.005], [3.419, 4.465, 9.36], [1.074, 7.456, 8.45], [0.328, 6.162, 5.684], [9.141, 1.09, 9.011], [9.542, 6.713, 6.562], [2.219, 0.753, 12.885], [3.537, 4.511, 7.778], [3.511, 1.506, 10.759], [5.539, 2.203, 12.324], [0.036, 4.915, 10.552], [3.166, 1.264, 8.169], [1.465, 8.93, 7.809], [0.664, 2.584, 11.618], [3.631, 8.014, 11.761], [2.218, 7.992, 5.485], [10.287, 0.249, 12.503], [7.015, 2.905, 12.298], [8.254, 5.712, 6.449], [1.344, 0.444, 10.272], [6.946, 0.243, 7.386], [1.007, 1.015, 11.776], [9.832, 8.84, 25.112], [2.829, 2.342, 23.543], [8.078, 4.746, 25.538], [8.081, 0.932, 24.023], [9.827, 2.345, 23.54], [4.58, 0.932, 24.026], [5.941, 9.047, 17.393], [5.487, 2.644, 16.823], [2.829, 7.59, 23.526], [1.081, 9.984, 25.544], [4.617, 7.8, 16.769], [8.084, 9.989, 25.544], [9.831, 5.063, 23.724], [6.331, 8.841, 25.116], [6.329, 10.317, 23.734], [1.082, 6.178, 24.006], [6.312, 1.151, 19.954], [7.275, 7.599, 16.522], [4.577, 9.988, 25.549], [1.072, 1.202, 21.867], [9.836, 7.591, 23.524], [2.831, 3.596, 25.124], [6.33, 3.599, 25.119], [8.078, 2.303, 25.495], [2.73, 2.728, 21.49], [9.829, 3.597, 25.122], [9.832, 10.317, 23.728], [6.357, 9.089, 19.512], [4.48, 0.021, 20.081], [2.909, 7.884, 21.341], [4.582, 2.301, 25.5], [5.714, 3.678, 19.603], [6.363, 7.714, 21.285], [1.081, 0.931, 24.022], [6.159, 2.618, 21.375], [1.248, 6.42, 21.892], [1.08, 7.542, 25.482], [9.765, 2.504, 21.408], [1.081, 4.74, 25.54], [9.946, 7.699, 21.463], [8.929, 5.527, 15.708], [4.618, 0.061, 18.026], [6.331, 5.064, 23.718], [8.083, 7.548, 25.477], [6.326, 2.343, 23.539], [2.832, 5.061, 23.726], [7.922, 0.007, 20.182], [8.081, 6.181, 24.004], [9.768, 0.894, 19.999], [4.582, 4.745, 25.54], [8.79, 6.626, 18.281], [2.83, 8.839, 25.114], [7.942, 3.67, 21.354], [8.342, 5.165, 20.025], [1.076, 2.298, 25.496], [4.631, 6.494, 21.909], [8.214, 8.901, 21.327], [10.108, 6.185, 20.199], [6.332, 7.594, 23.525], [4.538, 1.233, 21.839], [1.004, 9.007, 21.551], [0.918, 3.676, 21.963], [2.777, 1.382, 19.942], [4.712, 8.995, 21.476], [4.584, 7.547, 25.477], [8.019, 1.176, 21.885], [4.41, 5.232, 20.256], [2.83, 10.315, 23.73], [7.718, 4.43, 18.11], [4.499, 3.796, 21.768], [4.581, 6.18, 24.005], [1.218, 0.055, 20.202], [5.027, 1.054, 16.595], [1.991, 3.388, 16.646], [2.8, 9.36, 19.852], [8.129, 6.43, 21.83], [2.496, 4.312, 20.182], [2.121, 9.205, 14.886], [4.985, 6.445, 15.788], [5.846, 6.522, 14.331], [6.083, 5.359, 16.717], [10.125, 8.534, 16.443], [10.019, 3.839, 19.921], [6.859, 4.266, 13.176], [3.516, 1.03, 15.507], [3.428, 5.539, 15.512], [5.953, 3.895, 17.851], [7.903, 5.995, 16.935], [1.476, 5.902, 17.545], [0.893, 4.968, 20.699], [10.247, 8.698, 19.339], [2.674, 4.882, 16.978], [8.347, 10.131, 17.95], [9.984, 9.484, 17.806], [6.119, 10.349, 15.983], [3.207, 6.766, 19.814], [8.011, 1.618, 12.637], [6.36, 6.222, 19.94], [4.052, 4.76, 18.075], [2.147, 0.356, 14.669]]}, "structure_after_r2SCAN": {"cell_angstrom": [10.5, 10.5, 31.0], "elements": "O O Si O Si O Si O O O O Si O Si O O Si O O O O O O Si O O O O Si O O O Si Si Si O O Si O O Si O Si O O Si Si O O Si O Si Si O Si Si O O O O O O O O O O O Si O O Si Si Hf O O Hf O Hf Hf O O O O O O Hf O Hf O O O O O Hf Hf O Hf Hf O O Hf Hf O O Hf Hf Hf O O Hf O Hf O O O O O O Hf Hf O O O Hf O Hf O O O O O O O O O O O O Hf O O O Hf Hf Al O O O O O Al O O O O O O O Al Tc O Al O Tc O Tc O O O O O Tc", "tags": "1110001100010010101011111100111101111010010011000101000010111001101101012222221122122222112122221221112112112121112222121212112111211111211211211111111111111111111111111111", "positions_angstrom": [[5.84, 1.758, 9.731], [3.286, 5.896, 10.1], [0.533, 6.347, 11.195], [10.055, 2.446, 9.247], [4.059, 4.326, 6.297], [10.076, 6.903, 8.089], [3.384, 6.404, 11.649], [0.865, 0.66, 15.443], [9.13, 8.247, 6.21], [6.52, 6.773, 8.052], [8.006, 0.011, 6.142], [4.471, 8.956, 10.753], [5.602, 4.932, 6.231], [1.937, 6.441, 5.989], [1.073, 7.398, 10.049], [5.473, 0.71, 6.88], [6.123, 5.744, 13.1], [7.048, 4.171, 8.284], [7.141, 6.776, 12.335], [9.766, 10.467, 7.995], [8.809, 0.423, 10.426], [5.499, 7.961, 10.054], [3.526, 9.622, 9.613], [2.839, 0.587, 9.607], [4.895, 4.01, 9.857], [9.767, 7.056, 11.925], [3.003, 5.303, 5.451], [2.064, 6.485, 7.614], [8.753, 0.269, 12.028], [0.731, -0.068, 18.17], [2.066, 3.578, 9.615], [4.655, 5.656, 12.328], [3.913, 1.186, 6.724], [8.289, 7.724, 11.707], [6.342, 3.343, 9.541], [5.261, 10.204, 11.444], [1.841, 6.13, 12.175], [9.46, 9.825, 6.505], [7.38, 3.465, 10.79], [7.665, 1.368, 8.337], [1.809, 9.397, 6.247], [8.066, 7.81, 10.084], [6.841, 5.403, 7.229], [6.835, 9.361, 8.256], [8.205, 9.257, 12.32], [0.553, 3.397, 10.206], [6.793, 7.977, 9.111], [0.389, 10.054, 5.721], [3.007, 0.001, 6.014], [5.078, 1.287, 11.087], [3.948, 2.685, 6.005], [3.423, 4.469, 9.364], [1.074, 7.456, 8.45], [0.328, 6.162, 5.684], [9.141, 1.09, 9.011], [9.542, 6.713, 6.562], [2.248, 0.773, 12.964], [3.537, 4.511, 7.778], [3.518, 1.513, 10.761], [5.555, 2.198, 12.315], [0.045, 4.909, 10.548], [3.166, 1.264, 8.169], [1.465, 8.93, 7.809], [0.71, 2.593, 11.624], [3.617, 8.023, 11.756], [2.218, 7.992, 5.485], [10.308, 0.276, 12.522], [7.026, 2.905, 12.299], [8.254, 5.712, 6.449], [1.363, 0.44, 10.313], [6.946, 0.243, 7.386], [1.049, 1.028, 11.822], [9.8, 8.506, 25.474], [2.796, 2.009, 23.905], [8.045, 4.413, 25.901], [8.048, 0.599, 24.386], [9.794, 2.011, 23.902], [4.547, 0.599, 24.389], [5.913, 8.74, 17.73], [5.447, 2.354, 17.189], [2.796, 7.257, 23.889], [1.048, 9.651, 25.906], [4.622, 7.496, 17.029], [8.051, 9.655, 25.907], [9.798, 4.729, 24.086], [6.298, 8.508, 25.478], [6.296, 9.984, 24.097], [1.049, 5.844, 24.369], [6.279, 0.86, 20.274], [7.288, 7.302, 16.844], [4.544, 9.654, 25.912], [1.044, 0.865, 22.219], [9.803, 7.257, 23.886], [2.798, 3.262, 25.487], [6.297, 3.265, 25.482], [8.045, 1.969, 25.858], [2.688, 2.406, 21.859], [9.796, 3.263, 25.484], [9.799, 9.983, 24.09], [6.29, 8.797, 19.841], [4.456, -0.306, 20.427], [2.863, 7.56, 21.694], [4.549, 1.967, 25.862], [5.768, 3.415, 19.968], [6.328, 7.389, 21.642], [1.048, 0.598, 24.384], [6.122, 2.28, 21.746], [1.214, 6.087, 22.239], [1.048, 7.208, 25.845], [9.735, 2.155, 21.772], [1.048, 4.407, 25.902], [9.904, 7.361, 21.844], [8.846, 5.188, 15.958], [4.557, -0.253, 18.334], [6.298, 4.73, 24.081], [8.05, 7.215, 25.84], [6.293, 2.01, 23.902], [2.799, 4.727, 24.088], [7.875, -0.306, 20.508], [8.048, 5.848, 24.367], [9.736, 0.541, 20.343], [4.549, 4.411, 25.903], [8.922, 6.242, 18.522], [2.797, 8.506, 25.477], [7.914, 3.332, 21.75], [8.262, 4.799, 20.416], [1.043, 1.964, 25.859], [4.607, 6.157, 22.256], [8.205, 8.549, 21.58], [10.023, 5.838, 20.586], [6.3, 7.26, 23.888], [4.518, 0.893, 22.189], [0.935, 8.675, 21.866], [0.871, 3.342, 22.324], [2.751, 1.074, 20.298], [4.684, 8.666, 21.823], [4.551, 7.214, 25.84], [7.977, 0.823, 22.226], [4.373, 4.91, 20.622], [2.798, 9.982, 24.093], [7.709, 4.135, 18.435], [4.466, 3.458, 22.112], [4.548, 5.846, 24.368], [1.196, -0.254, 20.548], [5.026, 0.753, 16.94], [2.161, 2.944, 16.917], [2.772, 9.05, 20.22], [8.057, 6.096, 22.193], [2.458, 4.0, 20.552], [2.276, 8.998, 14.709], [5.029, 6.152, 16.053], [5.811, 6.291, 14.545], [6.086, 5.06, 17.012], [10.211, 8.32, 16.688], [9.964, 3.487, 20.285], [6.868, 4.257, 13.175], [3.637, 0.737, 15.604], [3.477, 5.197, 15.84], [5.952, 3.617, 18.198], [7.921, 5.7, 17.249], [1.458, 5.406, 17.826], [0.833, 4.632, 21.065], [10.399, 8.301, 19.53], [2.73, 4.478, 17.276], [8.36, 9.717, 18.312], [10.038, 9.196, 18.097], [6.146, 10.068, 16.352], [3.19, 6.456, 20.16], [8.029, 1.626, 12.631], [6.343, 5.95, 20.25], [4.061, 4.438, 18.422], [2.268, 0.162, 14.704]]}, "run_times": ["melt and quench of 2 cells with the learned potential PET-MAD, 64 runs (172 atoms): 3,551 to 6,414 s each on 4 vCPUs (AMD EPYC, Intel Xeon).", "r²SCAN relaxation, 128 runs (172 atoms): 168 to 1,793 s each on 16 vCPUs (AMD EPYC, Intel Xeon).", "HSE06 single point, 2 runs (172 atoms): 1,101 to 1,253 s each on 16 vCPUs (AMD EPYC, Intel Xeon)."]}